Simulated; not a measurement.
{"formula": "CaZrTeO6", "space_group": "P-31c", "property": "electronic permittivity and Born charges", "method": {"name": "HSE06 perturbation theory, with the ions held, on the structure from r²SCAN", "program": "dft", "known_error": "In our tests of HSE06 on 19 crystals without moments, the electronic permittivity was typically 2% from the measured one, and at worst 35% too low."}, "notes": ["The indices and the reflectance, at normal incidence, hold well below the gap and above the vibrations, and the polarisability is by Clausius and Mossotti's relation. A single permittivity is a mean over directions, and the single index and the reflectance follow from the mean electronic permittivity. The principal indices are listed lowest first, and the birefringence is their spread.", "Tensors have x along a and y in the plane of a and b, and a Born tensor is that of the atom at its site's listed position, with a row for each direction of the field.", "The structure's stability wasn't tested in HSE06.", "The values leave out spin–orbit coupling.", "The remaining notes are on the crystal's structure and ground state.", "The crystal lies 43 meV per atom above another structure of this formula, one from our own calculations in space group Pna2_1.", "The gap in r²SCAN is typically 20 to 30% too narrow, by our tests."], "structure": {"cell": {"a": 5.378, "c": 9.818}, "sites": [["Ca", "2b", 0, 0, 0], ["Zr", "2c", "1/3", "2/3", 0.25], ["Te", "2d", "2/3", "1/3", 0.25], ["O", "12i", 0.0247, 0.3799, 0.6407]], "relaxed_in": "r²SCAN", "starting_structure": "a calculated one from the Alexandria database"}, "values": {"electronic_permittivity": 3.39, "refractive_index": 1.84, "principal_refractive_indices": [1.688, 1.913, 1.913], "birefringence": 0.225, "reflectance_below_the_gap": 0.088, "electronic_polarisability_Å3_per_formula_unit": 13.0, "electronic_permittivity_tensor": [[3.66, 0, 0], [0, 3.66, 0], [0, 0, 2.85]], "born_charges_e": [{"site": "Ca", "mean": 2.63, "tensor": [[2.5, -0.04, 0], [0.04, 2.5, 0], [0, 0, 2.89]]}, {"site": "Zr", "mean": 4.83, "tensor": [[5.72, 0, 0], [0, 5.72, 0], [0, 0, 3.05]]}, {"site": "Te", "mean": 4.87, "tensor": [[5.58, 0, 0], [0, 5.58, 0], [0, 0, 3.43]]}, {"site": "O", "mean": -2.05, "tensor": [[-2.73, -0.54, 0.32], [-0.44, -1.87, -0.33], [0.26, -0.42, -1.56]]}]}, "ground_state": {"method": "r²SCAN", "program": "dft", "energy_above_hull_meV_per_atom": 43, "magnetic_order": "none"}, "run_times": {"this_property": ["HSE06 single point (18 atoms, 12 k-points): 10 s on 16 vCPUs (AMD EPYC).", "HSE06 DFPT permittivity and Born charges with their ground state (18 atoms, 12 k-points, further k-points of its own for the field's response): 50 s on 16 vCPUs (AMD EPYC).", "Together these used 16 vCPU-minutes."]}}